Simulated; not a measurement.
{"formula": "TiV2MoO6", "space_group": "R3", "property": "electronic permittivity and Born charges", "method": {"name": "HSE06 perturbation theory, with the ions held, on the structure from r²SCAN+U (U = 1.4 eV on Ti, 1 eV on V and 2.7 eV on Mo), in its magnetic order", "program": "our DFT code", "known_error": "In our tests of HSE06 on 15 magnetic insulators, beside four in which it gave no value or didn't finish, the electronic permittivity was typically 6% from the measured one, and no crystal's mean error was much over 10%, except in two compounds of Eu, whose values were 20 and 51% too high, but no tested crystal had a moment on a 4d or 5d metal."}, "notes": ["The indices and the reflectance, at normal incidence, hold well below the gap and above the vibrations, and the polarisability is by Clausius and Mossotti's relation. A single permittivity is a mean over directions, and the single index and the reflectance follow from the mean electronic permittivity. The principal indices are listed lowest first, and the birefringence is their spread.", "Tensors have x along a and y in the plane of a and b, and a Born tensor is that of the atom at its site's listed position, with a row for each direction of the field. An element's sites are numbered in the structure's order.", "The structure's stability wasn't tested in HSE06.", "The remaining notes are on the crystal's structure and ground state.", "In r²SCAN+U, our DFT code puts Mo₂O₃, of which our lists have no measured sample, 0.2 eV per Mo below a mixture of Mo and MoO₂, with the metal at its fitted energy. VASP, whose U acts on other orbitals, puts it 0.1 eV above. So the energy of a reaction in which trivalent Mo changes its valence is unsure by a few tenths of an eV per Mo, which can bear on the energy above the hull.", "The gap in r²SCAN+U may be too narrow, but a U on Mo or W can also open a gap in a crystal that is really a metal.", "r²SCAN+U can choose the wrong magnetic order, or give one to a crystal that really has none."], "caution": "Some of these results are doubtful; see the notes after them.", "values": {"electronic_permittivity": 7.72, "refractive_index": 2.78, "principal_refractive_indices": [2.763, 2.763, 2.807], "birefringence": 0.044, "reflectance_below_the_gap": 0.221, "electronic_polarisability_Å3_per_formula_unit": 17.7, "electronic_permittivity_tensor": [[7.63, 0, 0], [0, 7.63, 0], [0, 0, 7.88]], "born_charges_e": [{"site": "Ti", "mean": 6.45, "tensor": [[6.31, -0.3, 0], [0.3, 6.31, 0], [0, 0, 6.73]]}, {"site": "V1", "mean": 1.19, "tensor": [[1.25, -0.11, 0], [0.11, 1.25, 0], [0, 0, 1.07]]}, {"site": "V2", "mean": 3.85, "tensor": [[3.73, -0.19, 0], [0.19, 3.73, 0], [0, 0, 4.09]]}, {"site": "Mo", "mean": 3.56, "tensor": [[3.98, 0.23, 0], [-0.23, 3.98, 0], [0, 0, 2.72]]}, {"site": "O1", "mean": -2.54, "tensor": [[-2.27, 0.11, -0.92], [-0.07, -2.9, -0.35], [-0.92, -0.4, -2.46]]}, {"site": "O2", "mean": -2.47, "tensor": [[-1.78, -0.22, -0.58], [-0.29, -3.23, -0.94], [-0.62, -1.3, -2.41]]}]}, "structure": {"cell": {"a": 5.093, "c": 14.347}, "sites": [["Ti", "3a", 0, 0, 0], ["V", "3a", 0, 0, 0.1951], ["V", "3a", 0, 0, 0.6988], ["Mo", "3a", 0, 0, 0.5029], ["O", "9b", -0.0076, 0.6917, 0.095], ["O", "9b", 0.0157, 0.3219, 0.6038]], "relaxed_in": "r²SCAN+U (U = 1.4 eV on Ti, 1 eV on V and 2.7 eV on Mo)", "starting_structure": "a calculated one from the Alexandria database"}, "ground_state": {"method": "r²SCAN+U", "program": "our DFT code", "energy_above_hull_meV_per_atom": 12, "magnetic_order": "antiferromagnetic"}, "notes_on_the_results": {"notes": ["Where the gap without exact exchange is narrow or closed, as it is here, HSE06's electronic permittivity can be far off.", "The remaining notes are on the crystal's structure and ground state.", "The lowest calculated mixture of competing phases rests on the fitted energy of Mo, with which that metal's compounds are usually off by 0.1 eV for each of its atoms, and seldom by over 0.3. Alloys and other metal-rich compounds of Mo are left out in r²SCAN+U, and one of them might lower the mixture."]}, "run_times": {"this_property": ["Our DFT code, HSE06 single point (20 atoms, 49 k-points, spin-polarised): 6.5 min on 16 vCPUs (Intel Xeon).", "Our DFT code, HSE06 DFPT permittivity and Born charges with their ground state (20 atoms, 49 k-points, further k-points of its own for the field's response, spin-polarised): 5.2 min on 32 vCPUs (Intel Xeon).", "Together these used 4.5 vCPU-hours."]}}